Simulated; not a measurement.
{"material": "amorphous P₂O₅ on GaN", "family": "amorphous insulators on GaN and silicon carbide", "design": {"channel": "GaN", "host": "P", "guest": null, "share": 0.1, "nitrogen": 0}, "what": "one cell of amorphous P₂O₅", "formula": "O80P32", "method": "Quenched from the melt with the learned potential PET-MAD, which also gave the vibrations, and relaxed with its cell in r²SCAN (our DFT code). The gap with vibrations is from one snapshot, so its difference from the gap at rest is noisy. A gap is at Γ. It passes over one filled level for every 20 anions, and up to as many empty ones that are spread over fewer than ten atoms. The optical permittivity is from r²SCAN in VASP.", "check_against_measurements": {"summary": "Barriers for holes were compared with 18 photoemission values from three groups, mostly of simple oxides on GaN. A change of insulator within one group's values was 0.63 eV off, against 1.03 eV for predicting no change, but among the metal oxides alone it was hardly better than predicting no change. Barriers for electrons failed the same check (1.6 eV off, no better than no change), and oxynitrides, the interface's own dipole and the other properties are unchecked.", "properties": {"barrier for holes": {"bar": "missed, with an error in a change of 0.63 eV, where 0.5 was allowed and predicting no change gives 1.03", "least_change_taken_as_resolved": "0.65 eV"}}, "failed": {"barrier for electrons": "an error in a change of 1.63 eV, against a bar of 0.50 and 1.60 for predicting no change"}}, "known_limit": "Against 12 measured cases on GaN and SiC, ten of this method's conduction edges were within about 0.8 eV, as often high as low. MgO's was about 3 eV too low, and that of an oxide of Al and Ti 1.5 eV too high. So a change in the barrier for electrons between insulators was no better than predicting none.", "caveats": ["By our own rule, a cell is partly crystallised if its cations' strongest Bragg peak is over half a perfect crystal's. Glassy ones have 0.15 to 0.4 of it, and some lie between.", "The hybrid's gaps of these glasses can miss those of real films by about 2 eV either way. Silica's is 9.9 eV against a measured 8.9 (Afanas'ev and Stesmans, 2000), and MgO's barriers on GaN are 2.3 eV for holes and 0.1 for electrons, against a measured 1.2 and 2.8 (Supardan and colleagues, 2019)."], "quench_ps": 14.7, "partly_crystallised": false, "density_g_cm3": 2.04, "optical_permittivity_zz": 2.059, "gap_ev": {"r2scan": 5.575, "hse06": 6.77, "dielectric_dependent_pbe0": 10.143, "dielectric_dependent_pbe0_with_vibrations": 9.367}, "cations": {"P": {"anions_around": 4.031, "median_bond_angstrom": 1.583}}, "largest_force_left_ev_angstrom": 0.042, "structure_from_learned_potential": {"lattice_angstrom": [[12.28, 0.0, 0.0], [0.0, 12.28, 0.0], [0.0, 0.0, 12.28]], "sites_fractional": [["P", 0.5087, 0.1506, 0.0539], ["O", 0.6836, 0.5494, 0.8359], ["O", 0.0696, 0.749, 0.1677], ["O", 0.0721, 0.0088, 0.506], ["O", 0.7092, 0.9273, 0.4436], ["P", 0.0561, 0.3142, 0.3068], ["P", 0.656, 0.3147, 0.6951], ["O", 0.111, 0.028, 0.0371], ["O", 0.7075, 0.3313, 0.1725], ["O", 0.6657, 0.9073, 0.1467], ["O", 0.8544, 0.2337, 0.5513], ["P", 0.9027, 0.0271, 0.2976], ["O", 0.9868, 0.2516, 0.3954], ["O", 0.1879, 0.5715, 0.1739], ["O", 0.6784, 0.1126, 0.2432], ["O", 0.0158, 0.5554, 0.8682], ["O", 0.2072, 0.7379, 0.3004], ["O", 0.2957, 0.8873, 0.0302], ["O", 0.5473, 0.6025, 0.3207], ["P", 0.1222, 0.014, 0.6278], ["O", 0.0931, 0.8057, 0.4633], ["O", 0.4893, 0.093, 0.3506], ["P", 0.5109, 0.9353, 0.6384], ["P", 0.5642, 0.8506, 0.093], ["O", 0.0414, 0.6185, 0.3163], ["O", 0.6462, 0.7384, 0.5158], ["O", 0.1384, 0.9549, 0.3204], ["O", 0.2945, 0.0118, 0.1997], ["O", 0.8569, 0.7468, 0.5416], ["O", 0.5781, 0.2872, 0.3345], ["P", 0.343, 0.0069, 0.6933], ["P", 0.4912, 0.1986, 0.2972], ["O", 0.1731, 0.2546, 0.3082], ["O", 0.8498, 0.2131, 0.9504], ["O", 0.0453, 0.7337, 0.7743], ["P", 0.5272, 0.7097, 0.2778], ["P", 0.2703, 0.2261, 0.3892], ["O", 0.0791, 0.1032, 0.6903], ["O", 0.3077, 0.0488, 0.7972], ["O", 0.8933, 0.4864, 0.3635], ["O", 0.9325, 0.033, 0.9277], ["O", 0.4486, 0.0523, 0.6296], ["P", 0.8677, 0.215, 0.4364], ["P", 0.0615, 0.9109, 0.4221], ["O", 0.5681, 0.8124, 0.3442], ["O", 0.3384, 0.7108, 0.4663], ["P", 0.7586, 0.6833, 0.5522], ["P", 0.7797, 0.6099, 0.7792], ["P", 0.6217, 0.8503, 0.4559], ["O", 0.5643, 0.7378, 0.1586], ["O", 0.4645, 0.9153, 0.1517], ["P", 0.2587, 0.9881, 0.3156], ["O", 0.7541, 0.5714, 0.487], ["O", 0.0827, 0.7102, 0.9739], ["P", 0.7759, 0.5461, 0.3628], ["P", 0.0189, 0.8594, 0.7634], ["P", 0.0318, 0.9672, 0.9757], ["O", 0.271, 0.0918, 0.3834], ["P", 0.816, 0.0843, 0.945], ["O", 0.8575, 0.0926, 0.4002], ["O", 0.4841, 0.2068, 0.1703], ["O", 0.5923, 0.3695, 0.8026], ["O", 0.3227, 0.8931, 0.3678], ["O", 0.9297, 0.3764, 0.8724], ["O", 0.5117, 0.2299, 0.9675], ["O", 0.3752, 0.2613, 0.3245], ["O", 0.7223, 0.6419, 0.6683], ["O", 0.9502, 0.9226, 0.3649], ["O", 0.8302, 0.6961, 0.8411], ["O", 0.3973, 0.8864, 0.6867], ["O", 0.7708, 0.6382, 0.2895], ["O", 0.2496, 0.0088, 0.6007], ["O", 0.2579, 0.2604, 0.5007], ["O", 0.9841, 0.0883, 0.2372], ["P", 0.8203, 0.312, 0.8781], ["O", 0.5137, 0.8907, 0.516], ["O", 0.8976, 0.6761, 0.073], ["O", 0.3991, 0.7368, 0.266], ["O", 0.6062, 0.2103, 0.6711], ["O", 0.6867, 0.4039, 0.6227], ["O", 0.8114, 0.9701, 0.2361], ["O", 0.7396, 0.3847, 0.9417], ["O", 0.0111, 0.3285, 0.1994], ["O", 0.7858, 0.2721, 0.3561], ["O", 0.7776, 0.2825, 0.7677], ["O", 0.8628, 0.5161, 0.7403], ["O", 0.7976, 0.0597, 0.0689], ["O", 0.0846, 0.4252, 0.3702], ["O", 0.0483, 0.4235, 0.706], ["O", 0.5563, 0.4779, 0.9804], ["P", 0.1313, 0.6561, 0.2329], ["P", 0.0107, 0.5263, 0.4034], ["O", 0.6019, 0.0692, 0.0666], ["O", 0.0767, 0.909, 0.8698], ["O", 0.6963, 0.4467, 0.3471], ["O", 0.2126, 0.6246, 0.8371], ["P", 0.6298, 0.446, 0.8951], ["O", 0.018, 0.5617, 0.5148], ["P", 0.3167, 0.758, 0.3613], ["P", 0.9933, 0.7429, 0.0612], ["P", 0.3607, 0.9636, 0.0911], ["P", 0.1014, 0.6528, 0.8594], ["O", 0.9086, 0.8922, 0.7412], ["O", 0.6118, 0.9209, 0.6966], ["O", 0.3995, 0.073, 0.0414], ["O", 0.9727, 0.8686, 0.0398], ["P", 0.6937, 0.331, 0.2893], ["O", 0.7343, 0.0585, 0.8651], ["O", 0.1075, 0.8937, 0.6743], ["P", 0.7075, 0.0317, 0.1603], ["P", 0.9732, 0.4658, 0.785], ["O", 0.5564, 0.8399, 0.9766]]}, "structure_after_r2scan": {"lattice_angstrom": [[12.007, -0.231, -0.471], [-0.231, 12.206, 0.142], [-0.471, 0.142, 12.636]], "sites_fractional": [["P", 0.4913, 0.1545, 0.0484], ["O", 0.67, 0.5349, 0.8135], ["O", 0.0602, 0.7457, 0.1563], ["O", 0.0883, 0.0134, 0.5194], ["O", 0.7197, 0.944, 0.459], ["P", 0.073, 0.3317, 0.3156], ["P", 0.6371, 0.3135, 0.6735], ["O", 0.0536, 0.0129, 0.0438], ["O", 0.6923, 0.3746, 0.159], ["O", 0.6526, 0.9174, 0.1584], ["O", 0.8389, 0.2717, 0.5166], ["P", 0.9062, 0.0454, 0.3015], ["O", 0.0021, 0.266, 0.3987], ["O", 0.1992, 0.5866, 0.1879], ["O", 0.688, 0.135, 0.2233], ["O", 0.0251, 0.5424, 0.8628], ["O", 0.2002, 0.7622, 0.2977], ["O", 0.2575, 0.8942, 0.0524], ["O", 0.5559, 0.6157, 0.3388], ["P", 0.1419, 0.0079, 0.6404], ["O", 0.0958, 0.8137, 0.4657], ["O", 0.4995, 0.0953, 0.3251], ["P", 0.5268, 0.8914, 0.6572], ["P", 0.5443, 0.8574, 0.1067], ["O", 0.045, 0.6229, 0.3118], ["O", 0.6634, 0.743, 0.5104], ["O", 0.1419, 0.972, 0.3363], ["O", 0.2859, 0.0237, 0.2102], ["O", 0.8787, 0.7419, 0.5549], ["O", 0.5967, 0.2915, 0.3211], ["P", 0.3604, 0.9529, 0.7152], ["P", 0.502, 0.2058, 0.2798], ["O", 0.1877, 0.268, 0.32], ["O", 0.8436, 0.1949, 0.9296], ["O", 0.0332, 0.7289, 0.7771], ["P", 0.525, 0.7209, 0.2946], ["P", 0.2988, 0.2407, 0.3898], ["O", 0.1161, 0.1024, 0.6986], ["O", 0.3211, 0.9659, 0.819], ["O", 0.9124, 0.4948, 0.3913], ["O", 0.881, 0.9966, 0.9105], ["O", 0.4763, 0.009, 0.6812], ["P", 0.8726, 0.2394, 0.4154], ["P", 0.0672, 0.9228, 0.4311], ["O", 0.5688, 0.8291, 0.3548], ["O", 0.3284, 0.7185, 0.4719], ["P", 0.7723, 0.6834, 0.5568], ["P", 0.7742, 0.6, 0.7764], ["P", 0.6329, 0.8603, 0.4658], ["O", 0.5512, 0.7467, 0.1765], ["O", 0.4465, 0.9191, 0.1601], ["P", 0.2657, 0.0022, 0.3265], ["O", 0.7632, 0.5725, 0.4931], ["O", 0.081, 0.7001, 0.9721], ["P", 0.7948, 0.5547, 0.3759], ["P", 0.0078, 0.8545, 0.7593], ["P", 0.9893, 0.9448, 0.9683], ["O", 0.2916, 0.1048, 0.3922], ["P", 0.7834, 0.0728, 0.9356], ["O", 0.8583, 0.1129, 0.3937], ["O", 0.4848, 0.222, 0.1563], ["O", 0.5768, 0.3499, 0.7815], ["O", 0.3327, 0.9048, 0.3742], ["O", 0.9297, 0.3608, 0.8604], ["O", 0.4874, 0.2252, 0.9557], ["O", 0.3912, 0.2683, 0.311], ["O", 0.7266, 0.6438, 0.6648], ["O", 0.9505, 0.9418, 0.375], ["O", 0.8263, 0.6798, 0.8487], ["O", 0.4057, 0.8362, 0.6813], ["O", 0.796, 0.6513, 0.3073], ["O", 0.2693, 0.986, 0.6202], ["O", 0.3118, 0.2807, 0.4961], ["O", 0.9927, 0.1069, 0.2489], ["P", 0.8135, 0.2975, 0.8589], ["O", 0.5284, 0.8885, 0.5306], ["O", 0.9048, 0.6263, 0.0631], ["O", 0.3938, 0.7403, 0.2831], ["O", 0.5848, 0.212, 0.6344], ["O", 0.6715, 0.4136, 0.6181], ["O", 0.8124, 0.9863, 0.2346], ["O", 0.7361, 0.3694, 0.9187], ["O", 0.0237, 0.3518, 0.2099], ["O", 0.8119, 0.2919, 0.3119], ["O", 0.765, 0.2709, 0.7497], ["O", 0.8556, 0.5087, 0.741], ["O", 0.7834, 0.0551, 0.0591], ["O", 0.1088, 0.4391, 0.3819], ["O", 0.0366, 0.421, 0.6983], ["O", 0.5488, 0.4556, 0.9527], ["P", 0.1318, 0.6665, 0.2327], ["P", 0.0385, 0.5405, 0.4118], ["O", 0.5828, 0.0709, 0.0662], ["O", 0.0526, 0.9073, 0.8706], ["O", 0.7125, 0.455, 0.3476], ["O", 0.2177, 0.641, 0.8423], ["P", 0.6194, 0.428, 0.8716], ["O", 0.0719, 0.5852, 0.5138], ["P", 0.3127, 0.77, 0.3688], ["P", 0.9851, 0.7151, 0.0496], ["P", 0.3368, 0.9702, 0.1046], ["P", 0.1021, 0.6518, 0.8603], ["O", 0.8971, 0.8839, 0.7207], ["O", 0.6275, 0.8531, 0.7129], ["O", 0.3756, 0.0778, 0.049], ["O", 0.9383, 0.8315, 0.015], ["P", 0.7024, 0.353, 0.2716], ["O", 0.6825, 0.0611, 0.8674], ["O", 0.1057, 0.8906, 0.6859], ["P", 0.703, 0.0419, 0.1552], ["P", 0.9706, 0.4572, 0.7798], ["O", 0.5299, 0.842, 0.994]]}, "run_times": ["r²SCAN and HSE06 on the channel's crystal in our DFT code (4 atoms): 11 s on 16 vCPUs (Intel Xeon).", "melt, quench and vibrations of the glass with PET-MAD, 6 runs (112 atoms): 2,227 to 4,585 s each on 4 vCPUs (AMD EPYC).", "r²SCAN relaxation of the glass in our DFT code, 6 runs (112 atoms): 419 to 1,302 s each on 16 vCPUs (AMD EPYC, Intel Xeon).", "levels of the glass in our DFT code, once with HSE06 and twice with dielectric-dependent PBE0, 6 runs (112 atoms): 231 to 445 s each on 16 vCPUs (AMD EPYC, Intel Xeon).", "melt and quench of the insulator on the channel with PET-MAD, 10 runs (289 atoms): 955 to 2,110 s each on 16 vCPUs (AMD EPYC, Intel Xeon).", "r²SCAN relaxation of the stack in our DFT code, 10 runs (379 atoms): 726 to 1,161 s each on 16 vCPUs (AMD EPYC, Intel Xeon)."]}